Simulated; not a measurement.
{"formula": "Sc3AlSe6", "space_group": "Cmc2_1", "property": "refractive index and optical absorption", "method": {"name": "r²SCAN by independent particles, moved to HSE06's gap, without excitons, local fields, phonons or spin–orbit coupling", "program": "dft", "known_error": "In our tests on 54 crystals with direct gaps over 1.2 eV, it missed the refractive index measured below the gap by 3% on average, while Abbe numbers were about a quarter too high, and absorption near the edge was often only half the measured."}, "notes": ["The onsets share the error of HSE06's gap. In our tests on 150 semiconductors to which it gave 1 to 4 eV, HSE06 missed the measured gap by 0.3 eV on average, and was up to about 1 eV too narrow in ionic ones.", "Coordinates of k are in the reciprocal axes of the conventional cell.", "The remaining notes are on the crystal's structure and ground state.", "The gap in r²SCAN is typically 20 to 30% too narrow, by our tests."], "structure": {"cell": {"a": 10.691, "b": 13.354, "c": 6.459}, "sites": [["Sc", "4a", 0, 0.0942, 0], ["Sc", "8b", 0.1837, 0.403, 0.1033], ["Al", "4a", 0, 0.2943, 0.6365], ["Se", "4a", 0, 0.2832, 0.2701], ["Se", "4a", 0, 0.4588, 0.7879], ["Se", "8b", 0.1639, 0.0361, 0.2998], ["Se", "8b", 0.1698, 0.225, 0.8243]], "relaxed_in": "r²SCAN", "starting_structure": "a calculated one from the Alexandria database"}, "values": {"refractive_index_at_long_wavelengths": 2.79, "electronic_permittivity": 7.81, "refractive_index_at_589_nm": 3.13, "refractive_index_at_589_nm_by_polarisation": {"along a": 3.23, "along b": 3.1, "along c": 3.07}, "birefringence_at_long_wavelengths": 0.073, "birefringence_at_589_nm": 0.156, "abbe_number": null, "onset_of_direct_absorption_at_1_per_μm_eV": 2.37, "onset_above_band_gap_eV": 0.22, "onset_of_direct_absorption_at_10_per_μm_eV": 2.78, "direct_absorption_at_589_nm_per_μm": 0, "efficiency_of_an_ideal_solar_cell_0.5_μm_thick_by_direct_absorption_percent": 14.4}, "ground_state": {"method": "r²SCAN", "program": "dft", "energy_above_hull_meV_per_atom": 105, "magnetic_order": "none"}, "notes_on_the_results": {"notes": ["Every transition is moved up by 0.57 eV, which makes the least direct gap 2.15 eV, as in HSE06. That is also its band gap.", "The transition across r²SCAN's least direct gap, at the zone-boundary point k = (0, 1, 0), is forbidden or nearly so: its Kane energy 2|p|²/m is under 0.01 eV. The first transition at that point whose mean Kane energy is 1 eV or more lies 0.84 eV higher.", "Some polarisation reaches 1 per μm at 2.28 eV, and at 2.51 eV all of them do, a spread of 0.23 eV. By axis, it is first reached at 2.28 eV along a, 2.50 eV along b and 2.51 eV along c.", "Up to 9 eV, the mean ε₂, smoothed by 0.1 eV, has a peak of 12 at 4.6 eV.", "The mean index rises by 0.4729 from 656 to 486 nm, for an Abbe number of 4.5, which doesn't count, since the crystal absorbs at or near those wavelengths.", "Sunlight (AM1.5G) offers 11.6 mA/cm² above the band gap of 2.15 eV, of which a film 500 nm thick on a mirror, with no reflection at its front, absorbs 8.5. With only the radiative loss of a perfect absorber with that gap, a film's efficiency would be 14.4%."]}, "run_times": {"this_property": ["HSE06 single point with band energies (20 atoms, 36 k-points, bands at 6 k-points): 71 s on 32 vCPUs (Intel Xeon).", "r²SCAN single point with independent-particle optics (20 atoms, 48 k-points, 12-point k-mesh for the optics, 248 bands, k·p interpolation between the k-points): 5.1 min on 4 vCPUs (Intel Xeon).", "r²SCAN single point with independent-particle optics (20 atoms, 48 k-points, 1 k-point for the optics, 64 empty bands): 2.1 min on 4 vCPUs (Intel Xeon).", "Together these used 67 vCPU-minutes."]}}